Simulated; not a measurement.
{"material": "amorphous SiO₂/largely crystalline HfO₂ with an oxide layer of 75% Ho and 25% Ge", "family": "dipole layers between amorphous silica and largely crystalline hafnia", "design": {"dopant": "Ho", "codopant": "Ge", "share": 25}, "added_cations_1e14_per_cm2": {"Ge": 1.81, "Ho": 5.44}, "method": "Learned potentials made this structure. NEP89 quenched the two films, and PET-MAD relaxed them, and then, with every mass set to 25 u, melted the middle of the stack at 5000 K, held it at 3200 K for 4.5 ps, cooled it to 1400 K in 9 ps and then to 100 K, and relaxed it. r²SCAN in our DFT code at 500 eV (PAW, Γ point, dipole correction) then relaxed it for up to 12 steps, towards 0.12 eV/Å. Atoms tagged 0 stayed where the potentials put them, and those tagged 2 moved as one body. The undoped stacks' and crystalline oxides' values were calculated beforehand in our DFT code, with the same PAW files. A threshold shift is the vacuum step of a blank, which is the same stack with a layer of HfO₂, less this stack's. The learned potential is poor for open 4f shells, so it melted Y in place of Ho, and only the DFT relaxation tells the two apart. There Ho is trivalent, with its 4f electrons held in the core, so their levels are left out of the gap.", "check_against_measurements": "This method missed its check: for six elements, differences between mean shifts were 0.32 V off, where 0.25 was allowed and predicting no change gives 0.44. That supports a large change's direction, and not its size. The other quantities are unchecked. No measured shift was compared for Ge. No measured shift was compared for Ho.", "limits": "There is no silicon channel, gate metal or fixed charge, and the layer was put at the interface by hand. The potentials have no explicit long-range electrostatics. PET-MAD's energies favour large dipoles more than r²SCAN's do, so it probably exaggerates differences between layers. The slab's free faces can set its gap. The melt's height is fixed by an assumed volume for each oxide, which the added thickness mostly repeats.", "note": "This is one small glass. Its step scatters from glass to glass by 0.6 to 1.2 V, depending on the layer, so only the mean of many is a prediction. A state's shares are as our DFT code divides it among the atoms, and another division would give other shares.", "caution": "Some of these results are doubtful; see the notes after them.", "zero_of_the_shifts": "The blank only adds HfO₂ to HfO₂, which should shift nothing, yet its vacuum step lies 0.26 ± 0.05 V from that of the stack with no layer, for an unknown cause. So the zero of these shifts is unsure by about that much, and those from the blank were mostly more negative than the measured ones.", "threshold_shift_of_all_cells_V": {"mean": -0.332, "standard_error": 0.077, "cells": 127, "mean_from_the_stack_with_no_layer": -0.067}, "r2SCAN": {"vacuum_step_hafnia_less_silica_eV": -1.579, "slab_gap_eV": 3.981, "highest_filled_state_shares": {"O": 0.95, "Si": 0.0, "Hf": 0.0, "Ho": 0.02, "Ge": 0.02}, "lowest_empty_state_shares": {"O": 0.41, "Si": 0.0, "Hf": 0.56, "Ho": 0.03, "Ge": 0.0}, "threshold_shift_V": -0.04, "largest_force_left_eV_per_angstrom": 0.051, "dopants": {"Ge": {"effective_coordination_number": 4.41, "oxygen_bond_angstrom": 1.815, "share_of_its_oxygens_on_Si": 0.22, "share_of_its_oxygens_on_Hf": 0.33}, "Ho": {"effective_coordination_number": 5.25, "oxygen_bond_angstrom": 2.266, "share_of_its_oxygens_on_Si": 0.44, "share_of_its_oxygens_on_Hf": 0.44}}, "Si_O_Si_bridges": 44, "oxygens_on_one_Si": 9, "O_O_bonds": 0}, "structure_from_the_learned_potentials": {"cell_angstrom": [10.5, 10.5, 29.0], "elements": "O O O O O O Si Si O Si Si O Si Si O O O Si O O O O O Si O Si O O O O O O Si O O Si Si Si O Si O O O O Si O O O Si O O Si Si Si O Si O O O Si O Si O O O Si O O O Si O O O Hf O Hf O O Hf O O O O O Hf Hf O O O O O O Hf O Hf O O O O Hf O O O O O O Hf Hf Hf Hf O O Hf O O O Hf Hf O O O Hf O O O Hf Hf Hf O Hf O O O Hf Hf O O Hf O O O O O Hf Ho O Ho O Ge O Ho O O O Ho Ho O O Ho O O O O Ge O", "tags": "010010110101110000001111100001100101110110010101000011100010001111111111211221122212122212112112111122211112121122222122212122222121121112112111111111111111111111111", "positions_angstrom": [[6.141, 8.973, 7.331], [10.416, 3.739, 11.624], [9.391, 1.949, 9.091], [10.166, 5.298, 6.285], [1.128, 7.928, 9.991], [6.963, 2.756, 8.444], [8.34, 3.215, 9.266], [2.058, 0.284, 12.754], [1.742, 6.793, 5.513], [4.501, 7.636, 11.698], [8.683, 5.002, 6.891], [8.866, 0.342, 11.12], [8.921, 3.708, 12.321], [4.907, 10.453, 16.533], [5.403, 3.307, 6.486], [3.148, 7.397, 7.69], [1.824, 9.548, 8.014], [3.17, 6.574, 6.285], [3.683, 3.306, 8.464], [4.172, 9.455, 9.08], [10.221, 4.415, 16.4], [8.651, 2.134, 13.039], [0.305, 7.915, 12.543], [3.786, 2.937, 10.058], [4.35, 6.686, 10.393], [0.199, 6.823, 6.036], [8.494, 9.266, 6.607], [4.538, 7.1, 5.557], [6.724, 8.22, 5.036], [4.196, 1.35, 10.274], [1.984, 4.24, 13.307], [7.877, 6.436, 6.67], [0.592, 8.653, 8.601], [2.39, 3.309, 10.807], [10.077, 9.801, 9.085], [9.038, 0.427, 9.527], [1.432, 7.35, 11.478], [9.318, 8.172, 13.193], [7.638, 0.006, 8.845], [7.153, 6.288, 12.067], [5.7, 6.952, 12.595], [3.407, 5.007, 6.537], [8.854, 4.558, 8.465], [1.422, 5.768, 11.264], [5.357, 8.448, 5.974], [9.73, 4.136, 14.002], [4.016, 9.436, 6.316], [9.544, 1.208, 15.674], [8.147, 7.855, 5.825], [7.968, 3.675, 6.206], [6.979, 1.038, 6.498], [7.304, 10.127, 7.319], [3.897, 10.244, 10.505], [5.355, 5.462, 9.975], [9.021, 9.841, 13.44], [4.506, 4.257, 7.452], [0.11, 7.644, 7.437], [5.345, 5.358, 8.366], [8.217, 7.527, 12.207], [3.329, 9.028, 7.765], [9.567, 7.525, 5.057], [6.842, 2.643, 6.834], [8.116, 3.406, 10.839], [0.51, 0.868, 12.641], [4.817, 9.227, 11.464], [9.409, 0.744, 12.569], [4.889, 4.027, 10.614], [6.422, 9.78, 16.47], [6.813, 5.92, 10.516], [1.445, 4.224, 11.76], [2.929, 7.586, 12.345], [2.433, 10.125, 11.265], [10.356, 3.583, 23.962], [3.277, 9.235, 18.661], [10.318, 7.832, 20.007], [10.354, 10.273, 22.437], [5.105, 9.155, 22.149], [6.929, 5.305, 20.245], [5.093, 6.745, 19.863], [5.104, 6.433, 21.95], [5.105, 3.903, 22.14], [6.852, 3.584, 23.96], [3.346, 2.598, 20.035], [8.604, 9.158, 22.144], [5.087, 1.55, 19.843], [6.854, 5.022, 22.43], [10.357, 6.389, 23.902], [10.352, 1.14, 23.914], [5.142, 2.948, 18.35], [1.603, 9.153, 22.145], [10.368, 5.269, 20.291], [3.753, 4.226, 16.419], [1.604, 7.681, 23.534], [3.321, 0.051, 20.254], [3.365, 4.093, 18.451], [8.605, 3.908, 22.148], [5.088, 8.258, 18.457], [1.6, 8.086, 18.277], [3.596, 9.414, 16.489], [6.86, 9.277, 18.62], [5.112, 1.182, 21.953], [8.604, 6.435, 21.947], [3.351, 8.829, 23.964], [6.788, 0.047, 20.211], [3.31, 7.813, 20.131], [4.598, 6.688, 15.434], [6.789, 4.125, 18.546], [1.604, 2.434, 23.539], [8.632, 6.698, 19.843], [5.104, 7.682, 23.537], [3.318, 5.295, 20.236], [8.84, 5.549, 18.223], [10.356, 5.02, 22.431], [3.355, 6.386, 23.906], [1.609, 6.43, 21.948], [10.353, 8.83, 23.961], [3.354, 10.267, 22.436], [10.381, 9.335, 18.608], [6.854, 6.39, 23.905], [6.855, 8.831, 23.963], [8.605, 1.188, 21.953], [1.612, 1.511, 19.815], [1.606, 3.901, 22.144], [0.046, 9.212, 16.505], [3.356, 3.58, 23.961], [3.355, 5.019, 22.431], [8.604, 7.685, 23.532], [5.106, 2.436, 23.535], [3.357, 1.138, 23.905], [8.588, 1.497, 19.776], [1.6, 1.181, 21.956], [6.781, 4.529, 16.471], [1.622, 2.887, 18.237], [6.855, 10.273, 22.438], [10.406, 4.066, 18.537], [10.31, 2.575, 19.977], [6.943, 7.826, 20.041], [8.605, 2.435, 23.539], [1.571, 0.188, 18.218], [6.897, 2.585, 20.043], [6.859, 1.141, 23.913], [1.27, 6.122, 15.167], [8.544, 2.947, 18.075], [1.607, 6.658, 19.846], [8.584, 9.814, 15.797], [5.36, 4.155, 14.218], [2.855, 7.739, 14.909], [5.109, 5.464, 18.369], [0.851, 4.329, 14.814], [8.603, 0.106, 18.272], [10.045, 6.727, 16.499], [1.558, 2.753, 15.327], [3.121, 1.429, 12.975], [10.374, 0.07, 20.262], [8.536, 3.168, 15.63], [1.203, 0.665, 15.925], [8.597, 8.14, 18.01], [1.998, 9.825, 14.11], [3.699, 2.825, 14.451], [1.524, 5.42, 18.263], [4.931, 0.266, 18.2], [4.614, 1.206, 15.635], [7.868, 4.986, 12.729], [5.195, 5.055, 15.697], [9.102, 7.694, 14.731]]}, "structure_after_r2SCAN": {"cell_angstrom": [10.5, 10.5, 29.0], "elements": "O O O O O O Si Si O Si Si O Si Si O O O Si O O O O O Si O Si O O O O O O Si O O Si Si Si O Si O O O O Si O O O Si O O Si Si Si O Si O O O Si O Si O O O Si O O O Si O O O Hf O Hf O O Hf O O O O O Hf Hf O O O O O O Hf O Hf O O O O Hf O O O O O O Hf Hf Hf Hf O O Hf O O O Hf Hf O O O Hf O O O Hf Hf Hf O Hf O O O Hf Hf O O Hf O O O O O Hf Ho O Ho O Ge O Ho O O O Ho Ho O O Ho O O O O Ge O", "tags": "010010110101110000001111100001100101110110010101000011100010001111111111211221122212122212112112111122211112121122222122212122222121121112112111111111111111111111111", "positions_angstrom": [[6.141, 8.973, 7.331], [10.404, 3.778, 11.466], [9.391, 1.949, 9.091], [10.166, 5.298, 6.285], [1.147, 7.935, 9.964], [6.963, 2.756, 8.444], [8.339, 3.213, 9.253], [2.03, 0.331, 12.611], [1.742, 6.793, 5.513], [4.528, 7.668, 11.67], [8.683, 5.002, 6.891], [8.827, 0.367, 11.091], [8.941, 3.759, 12.237], [4.935, 10.531, 16.23], [5.403, 3.307, 6.486], [3.148, 7.397, 7.69], [1.824, 9.548, 8.014], [3.17, 6.574, 6.285], [3.683, 3.306, 8.464], [4.172, 9.455, 9.08], [10.214, 4.444, 16.161], [8.638, 2.181, 12.981], [0.336, 7.878, 12.493], [3.802, 2.932, 10.041], [4.363, 6.71, 10.378], [0.199, 6.823, 6.036], [8.494, 9.266, 6.607], [4.538, 7.1, 5.557], [6.724, 8.22, 5.036], [4.238, 1.357, 10.242], [1.992, 4.252, 13.161], [7.877, 6.436, 6.67], [0.592, 8.653, 8.601], [2.368, 3.263, 10.719], [10.077, 9.801, 9.085], [9.038, 0.429, 9.509], [1.465, 7.331, 11.423], [9.332, 8.18, 13.063], [7.638, 0.006, 8.845], [7.181, 6.332, 11.988], [5.762, 7.026, 12.54], [3.407, 5.007, 6.537], [8.854, 4.558, 8.465], [1.483, 5.765, 11.138], [5.357, 8.448, 5.974], [9.778, 4.154, 13.819], [4.016, 9.436, 6.316], [9.525, 1.229, 15.441], [8.147, 7.855, 5.825], [7.968, 3.675, 6.206], [6.979, 1.038, 6.498], [7.304, 10.127, 7.319], [3.901, 10.268, 10.476], [5.349, 5.466, 9.97], [9.076, 9.846, 13.336], [4.506, 4.257, 7.452], [0.11, 7.644, 7.437], [5.345, 5.358, 8.366], [8.26, 7.568, 12.029], [3.329, 9.028, 7.765], [9.567, 7.525, 5.057], [6.842, 2.643, 6.834], [8.076, 3.423, 10.813], [0.497, 0.959, 12.542], [4.796, 9.268, 11.467], [9.398, 0.794, 12.513], [4.872, 4.04, 10.616], [6.42, 9.804, 16.196], [6.818, 5.928, 10.46], [1.441, 4.225, 11.625], [2.941, 7.599, 12.3], [2.397, 10.148, 11.146], [10.328, 3.677, 23.635], [3.265, 9.332, 18.351], [10.299, 7.912, 19.693], [10.326, 10.367, 22.11], [5.076, 9.249, 21.822], [6.91, 5.392, 19.915], [5.068, 6.835, 19.542], [5.076, 6.527, 21.623], [5.077, 3.997, 21.813], [6.824, 3.678, 23.632], [3.324, 2.687, 19.733], [8.576, 9.252, 21.817], [5.062, 1.642, 19.524], [6.826, 5.116, 22.103], [10.329, 6.483, 23.575], [10.324, 1.234, 23.586], [5.104, 3.032, 18.038], [1.575, 9.247, 21.818], [10.332, 5.362, 19.98], [3.725, 4.315, 16.131], [1.575, 7.775, 23.206], [3.298, 0.146, 19.932], [3.334, 4.177, 18.147], [8.577, 4.002, 21.821], [5.065, 8.344, 18.157], [1.596, 8.175, 17.964], [3.599, 9.531, 16.189], [6.84, 9.346, 18.328], [5.084, 1.276, 21.626], [8.576, 6.529, 21.62], [3.323, 8.923, 23.637], [6.769, 0.142, 19.895], [3.287, 7.91, 19.82], [4.563, 6.811, 15.23], [6.748, 4.206, 18.218], [1.576, 2.528, 23.211], [8.598, 6.782, 19.522], [5.076, 7.776, 23.209], [3.292, 5.391, 19.907], [8.815, 5.629, 17.902], [10.328, 5.114, 22.103], [3.327, 6.48, 23.579], [1.581, 6.524, 21.621], [10.324, 8.924, 23.634], [3.326, 10.361, 22.108], [10.365, 9.41, 18.316], [6.825, 6.484, 23.578], [6.826, 8.925, 23.635], [8.577, 1.282, 21.626], [1.586, 1.602, 19.504], [1.578, 3.995, 21.817], [0.04, 9.239, 16.23], [3.327, 3.674, 23.634], [3.327, 5.113, 22.104], [8.575, 7.779, 23.205], [5.078, 2.53, 23.208], [3.329, 1.232, 23.578], [8.551, 1.577, 19.448], [1.572, 1.275, 21.628], [6.733, 4.555, 16.137], [1.591, 2.994, 17.973], [6.826, 10.367, 22.11], [10.373, 4.141, 18.265], [10.268, 2.65, 19.685], [6.916, 7.914, 19.748], [8.577, 2.529, 23.212], [1.543, 0.282, 17.898], [6.87, 2.678, 19.72], [6.831, 1.235, 23.586], [1.268, 6.164, 14.97], [8.517, 3.014, 17.769], [1.589, 6.755, 19.526], [8.567, 9.824, 15.594], [5.226, 4.328, 13.875], [2.798, 7.808, 14.734], [5.094, 5.553, 18.052], [0.887, 4.356, 14.652], [8.584, 0.172, 17.952], [10.071, 6.768, 16.278], [1.585, 2.774, 15.157], [3.112, 1.448, 12.835], [10.353, 0.155, 19.946], [8.55, 3.189, 15.392], [1.149, 0.687, 15.645], [8.576, 8.216, 17.728], [1.949, 9.853, 13.934], [3.71, 2.881, 14.251], [1.468, 5.526, 17.946], [4.924, 0.352, 17.891], [4.758, 1.305, 15.337], [7.898, 5.047, 12.67], [5.154, 5.167, 15.386], [9.045, 7.688, 14.579]]}, "notes_on_the_results": {"known_limit": "Where our DFT code holds a lanthanide's 4f shell in the core, it uses pslibrary's PAW files with an added f projector. That projector was set by agreement with VASP, so a repeat in VASP isn't wholly independent. "}, "run_times": ["melt and quench of 2 cells with the learned potential PET-MAD, 64 runs (165 atoms): 2,125 to 6,753 s each on 4 vCPUs (AMD EPYC, Intel Xeon).", "r²SCAN relaxation in our DFT code, 128 runs (165 atoms): 125 to 867 s each on 16 vCPUs (AMD EPYC, Intel Xeon).", "HSE06 single point in our DFT code, 4 runs (165 atoms): 452 to 1,089 s each on 16 vCPUs (AMD EPYC, Intel Xeon)."]}